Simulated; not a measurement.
{"formula": "ZnCo2Se4", "space_group": "Fd-3m", "property": "Bader charges", "method": {"name": "r²SCAN, with Bader's analysis of the density", "program": "our DFT code", "known_error": "In our tests on over 100 crystals, our DFT code's and VASP's mean charges of an element differed by 0.01 e in the median, and by about 0.3 e at most, in perchlorates, where our DFT code's match a calculation with all the electrons."}, "notes": ["A Bader charge is not an oxidation state: in a salt it's usually smaller, and in an alloy it also counts how the atoms share the space.", "Our own script averages the atoms' charges, and gives any maximum of the density on a bond between two like atoms of a non-metal or metalloid to those atoms."], "caution": "The crystal's structure or ground state is in some doubt; see the notes after the results.", "structure": {"origin_choice": 2, "cell": {"a": 10.116}, "sites": [["Zn", "8a", 0.125, 0.125, 0.125], ["Co", "16d", 0.5, 0.5, 0.5], ["Se", "32e", 0.2644, 0.2644, 0.2644]], "relaxed_in": "r²SCAN", "starting_structure": "a calculated one from the Alexandria database"}, "values": {"mean_charges_e": {"Zn": 0.78, "Co": 0.64, "Se": -0.51}, "mean_basin_volumes_Å3": {"Zn": 15.0, "Co": 10.4, "Se": 23.4}}, "ground_state": {"method": "r²SCAN", "program": "our DFT code", "energy_above_hull_meV_per_atom": 24, "magnetic_order": "none"}, "notes_on_the_results": {"notes": ["The remaining notes are on the crystal's structure and ground state.", "In r²SCAN, a gap as narrow as this crystal's is often half the real one, or less."]}, "run_times": {"this_property": ["Our DFT code, r²SCAN single point with Bader charges (14 atoms, 6×6×6 k-mesh): 37 s on 4 vCPUs (AMD EPYC)."]}}